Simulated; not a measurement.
{"formula": "Zn2PbAs2", "space_group": "P-3m1", "property": "orbital make-up of the electronic states", "method": {"name": "r²SCAN, with Löwdin's projections of the states", "program": "our DFT code", "known_error": "In our tests on 61 crystals, our DFT code and VASP agreed within 0.05 eV on a centre and 1 point on a share nine times in ten, but another choice of orbitals often changes a share by 10 to 60% of itself, and typically moves a centre by 0.1 eV, or by 0.3 for an early metal's d and 0.7 for a metal's p."}, "notes": ["Our DFT code projects the states on free atoms' orbitals, made orthogonal by Löwdin's method, and our own script averages over energy, so counts and shares are approximate.", "A shell's centre is the mean energy of the middle 80% of its filled states, over all its element's atoms, and its marks are the means around their 10% and 90% points. Its count includes its share of the bonds, so a formally empty shell has one too.", "In our tests against measurement (in arXiv:1505.05245 and arXiv:2007.11150), r²SCAN put the d states of Zn and Cd 1.6 to 3.2 eV too high.", "Energies are from the Fermi level, and states are counted down to −17 eV. A shell may have gaps between its marks, so its centre is a mean and needn't be a level. Weight in a distant band can pull a mark far out, and the centre too.", "Densities of states are of both spins, and are converged to about 5%, except beside narrow peaks and in dips. Those at the Fermi level are averaged over about 0.1 eV, so beside a steep edge they take in its tail.", "The rest of the states lies in shells that aren't named, such as most elements' outer s, or in no orbital, as between the atoms. Most metals' empty p shells aren't projected on, so their neighbours' counts and shares take in part of that weight.", "These states are calculated without spin–orbit coupling, which would split Pb 6p."], "structure": {"cell": {"a": 4.202, "c": 7.241}, "sites": [["Zn", "2d", "1/3", "2/3", 0.3709], ["Pb", "1a", 0, 0, 0], ["As", "2d", "1/3", "2/3", 0.7314]], "relaxed_in": "r²SCAN", "starting_structure": "a guess, made by putting other elements into another crystal's structure, and relaxing or resizing it with learned potentials"}, "values": {"filled_shells": {"Zn 3d": {"electrons_per_atom": 10.0, "centre_eV": -7.82, "lower_mark_eV": -8.0, "upper_mark_eV": -7.5}, "Pb 6s": {"electrons_per_atom": 1.9, "centre_eV": -8.31, "lower_mark_eV": -11.1, "upper_mark_eV": -2.8}, "Pb 6p": {"electrons_per_atom": 1.7, "centre_eV": null, "lower_mark_eV": null, "upper_mark_eV": -1.8}, "As 4s": {"electrons_per_atom": 1.8, "centre_eV": -11.33, "lower_mark_eV": -12.6, "upper_mark_eV": -6.0}, "As 4p": {"electrons_per_atom": 4.4, "centre_eV": -3.26, "lower_mark_eV": -7.0, "upper_mark_eV": -1.3}}, "states_at_the_fermi_level_per_eV_per_atom": 0.052, "mean_states_per_eV_per_atom_in_ranges_from_the_fermi_level": {"−1.5 to 0 eV": 0.22, "−0.3 to 0 eV": 0.033, "0 to 0.3 eV": 0.089, "0 to 1.5 eV": 0.32}, "shares_at_the_fermi_level_percent": {"Pb 6p": 38, "As 4p": 25, "Pb 6s": 5, "As 4s": 3, "Zn 3d": 1, "the rest": 28}, "states_at_the_fermi_level_per_eV_per_atom_of_its_element": {"Zn 3d": 0.002, "Pb 6s": 0.013, "Pb 6p": 0.1, "As 4s": 0.004, "As 4p": 0.033}}, "ground_state": {"method": "r²SCAN", "program": "our DFT code", "energy_above_hull_meV_per_atom": 0, "magnetic_order": "none"}, "notes_on_the_results": {"notes": ["Part of Pb 6p lies far down, among the s bands, which pull its lower mark down to −11.9 eV, and can pull its centre too, which comes out at −4.78 eV, so neither is given as a value.", "Within 1.5 eV of the Fermi level the density of states, per eV and atom and averaged over about 0.1 eV, is highest (0.57) at the lower end of that range. Within 1.5 eV of the Fermi level it is lowest (0.030) at −0.10 eV.", "The remaining notes are on the crystal's structure and ground state.", "Spin–orbit coupling takes the ground state's density of states at the Fermi level from 0.05 to 0.09 per eV per atom."]}, "run_times": {"this_property": ["Our DFT code, r²SCAN single point with density of states (5 atoms, 500 k-points, 2,916-point k-mesh for the density of states): 41 s on 4 vCPUs (Intel Xeon)."]}}